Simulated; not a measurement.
{"film": "RuAl", "face": "RuAl(100)", "precursor": "Ru(chd)(CO)3", "co_reactants": ["Al(C2H5)3"], "abbreviations": {"chd": "1,3-cyclohexadiene, C6H8", "C6H6": "benzene, C6H6"}, "about": "A calculated cycle of thermal atomic layer deposition (ALD), in growth on one face of the film itself, so it says nothing of nucleation on another material. Its values are calculated, and use a measurement only where they say so. The precursor and the process may never have been tried, and volatility wasn't calculated. * marks an adsorbed species, (g) a gas and (s) a solid. Formulas show which atoms are joined, and no multiple bonds.", "caveat": "In rev-vdW-DF2's tests of this slab with Cl, CO and an adatom, a finer k-mesh than the energies' moved an energy of adsorption by up to 0.02 eV (0.9%), a wider cell (where the site was the same) by 0.02 eV (0.9%), and more held layers by 0.02 eV (1.2%), where the percentages are of those energies' mean size.", "series": ["Thermal ALD on RuAl(100) with Al(C2H5)3, in which the metal's precursor changes", "Thermal ALD on RuAl(100) from Ru(chd)(CO)3, in which the co-reactant changes", "Thermal ALD from Ru(chd)(CO)3 and Al(C2H5)3, in which the film or its face changes"], "conditions": "Ru(chd)(CO)3 at 10 Pa for 2 s, then Al(C2H5)3 at 100 Pa for 10 s, each followed by 5 s in vacuum. Single Al(C2H5)3 units are in equilibrium with larger molecules, which are taken to land as such units with no barrier.", "method": {"slab": "The slab was cut from the crystal at rev-vdW-DF2's lattice (a = 2.993 Å), and is 8.8 Å thick, with its lowest 57% of atoms held and Al outermost. In rev-vdW-DF2 it had the lowest surface energy of 8 endings of 5 low-index faces that aren't polar, each in its smallest cell, at chemical potentials midway between those of the film's equilibria with its two neighbouring solids.", "dft": "Plane-wave PAW DFT in our DFT code. Each adsorbed fragment and each step was calculated alone on a slab about 11 to 14 Å wide. Learned potentials proposed poses and paths, and rev-vdW-DF2 gave the structures and the adsorbates' harmonic vibrations. r²SCAN+rVV10, optB88-vdW and RPBE are single points on those. optB88-vdW is close kin to rev-vdW-DF2, so their agreement shows little. RPBE has no dispersion, and can leave a molecule unbound on those structures, which acts as a false barrier to its landing, so its kinetics means little for bulky precursors.", "network": "The steps were listed by rule: the loss of each ligand, the scissions of small fragments, chosen transfers of H and of ligands, and the ways to volatile products. A step outside that list may be faster. A metal complex or silane that any of our cycles doses is taken only in the pose in which it lands, even where a step makes it on the face. Some have a form that is lower by 0.2 to about 2 eV, so such a step can be far too slow. A larger ligand breaks down only by the one or two routes that a rough search with the learned potential PET-MAD found easiest, and takes H in one order. That choice matters: for one Ru precursor, adding other cycles' carbon fragments cut the growth 7 to 600 times, and the precursor's own deposition thousands of times. The co-reactant by itself runs on all this cycle's steps, which depend on the precursor's ligands, so its own deposit, and whether growth counts as self-limited, can differ greatly between cycles on one face.", "rates": "Harmonic transition-state theory, on the adsorbates' own modes less a saddle's lowest, with those under 50 cm⁻¹ raised to that, and ideal gases with their full entropy. There's no tunnelling, and equivalent paths count once. Diffusion and a molecule's landing in its adsorbed state are assumed to have no barrier. An atom joins or leaves a solid, with no barrier, as a bare adatom. On a flat face a lone one usually lies well above the solid, so the last ligand may leave more easily at a real step or island. A metal atom can also do so with one of the face's O, as at a kink, and in a further run with one halogen. Either can give etching, which may or may not be real. Where DFT's layers of a compound film's own elements, or of Al or Zn, gather into islands, atoms also pass straight between those and the solids, which can speed etching as well as growth, though a step's values are a lone adatom's. Other atoms first have to leave theirs.", "simulation": "Our own mean-field rate equations, with 15 sites a nm² and nothing fitted to measurements, ran from the clean face for up to 100 cycles. Residues can go on building up for thousands, so even a growth that isn't marked as still changing may later fall, or stop. By-products never return, one with a metal, Si or B but no C or H leaves no faster than its vapour pressure in that functional allows (where it isn't also a reactant, and the calculated solids and 100 Pa of O2 can make it up; RPBE's is often many powers of ten above the others', and can give false etching), and the face keeps its structure. In a cycle, residues stay on top and block the face, and a solid that their chemical potentials favour is only noted. The precursor was also run by itself, on the steps that all its cycles on this face share, and once more with its metal's carbides, nitrides, oxides and phosphides free to grow and one atomic layer of the film within reach. Any carbon of its own can also become graphite, with no barrier, in a third such run, and in no other. In those three its own O, and its N except on a nitride, are crowded as its other fragments are. No other solid has a surface of its own, so the model can miss the growth of an oxide that ends a real window. The cycles ended sooner only where they repeated exactly, or were very slow to integrate. Any others are marked as still changing if their deposit varied by over 5% plus 0.005 atoms a nm² in the last 30, unless they swing. A swing's mean can depend on the time steps. The metal and each calculated compound of the film's two elements can grow, with no barrier to nucleation or to mixing, though a bare metal atom reaches a compound only through its pure solid, and one atomic layer of the earlier film can react in each cycle, or in the whole of a reactant's run by itself. Many windows rest on that depth. Bare foreign adatoms that are under 1e-20 a site name no solid, unless the face also holds islands of them, or bare carbon chains.", "crowding": "A fragment's binding weakens as in DFT's layers of it, or of one with the same two or more atoms other than H, and steeply beyond the densest, which a small cell can make too sharp for a large ligand. Any other, and NH3, is raised by the layer's spreading pressure times its van der Waals footprint, and if it's volatile by at most its binding. Any attraction in DFT's layers is left out, unless single atoms gather into islands. A gas with a calculated vapour pressure counts as volatile above 1e-4 Pa, a sharp switch that can itself start or stop the growth. Only this cycle's own layers lend their curves, so another cycle on this face may crowd the same fragment differently. A molecule that may lie on top of the layer takes almost no room, so one that evaporates slowly can pile up past a layer. A metal complex's saddle is raised as its reactants are, and any other by the mean of its two sides. There are no hydrogen bonds between unlike species, so NH3 and H2O are hindered too much. In 5678 of our rev-vdW-DF2 calculations of a fragment or a saddle in a layer of another, made after this rule was chosen, the mean rise was 0.52 eV, and 0.80 eV by this rule, whose mean error was 0.50 eV (77% of the rises' mean size). 40% of those layers were of O, CO, Cl or F, and 75% on pure metals. A full layer can jam, since a step's products need their whole size in it, which can give a false lack of growth. Growth can be very sensitive to those sizes: making one residue 7% smaller cut one cycle's a hundredfold, and giving fragments that differ only in H their own sizes, in place of one, moved some onsets by over 200 K, in several functionals alike. The model also assumes that H crowds only H, that bare metal atoms crowd only each other, that a co-reactant's own O, N, halogen, Si, B, Al or Zn species crowd only each other (but for O beside a halide or oxide precursor), and that all the rest crowd each other. In DFT's layers those groups do crowd each other. The assumption stands in for a real layer's defects and for reactions on top of it, so the groups' amounts can add up to more than a real face holds. One further run has a single group. Where a layer was calculated in two cells, and its lone fragment binds more strongly in the wider one than in the narrower, that gain is left out, as is any smaller repulsion."}, "checks_against_measurements": ["This model missed our pass mark against published processes (70% of each outcome right, and temperatures within 50 K, better than guessing their median and 75% in order). So did an earlier version, whose cases guided its changes. It ran at its own doses, on flat faces, and is fitted to no case, but wasn't built blind to any. Growth counted, self-limited or not, at any temperature that the paper tried, unless one foreign solid stayed favoured. The figures are rev-vdW-DF2's. Its new cases are too few for a pass. Of 6 processes that grew the metal, it grew it in 3, but all of those are just old cases with one more dose. In 6 that grew an oxide or a nitride, it grew no metal, but nothing else either. For 7 precursors, its temperatures of decomposition were a mean 219 K from the published ones (42% of the absolute temperature; +162 K with its sign), or 120 K (23%; +40 K) if their carbon can become graphite, against 85 K for guessing their median. Many of the published ones are only upper bounds, and one is disputed. On the old cases, which are no test of the changes, it grew the metal in 19 of the 24 that did (RPBE in 4, and rev-vdW-DF2 in 2 if every adsorbate crowds every other), and wrongly in 3 of the 11 that didn't. It was off by 78 K (16%; +58 K) in 18 lowest reported temperatures of growth, against 47 K for guessing, and by 267 K (50%; +255 K) in 8 of decomposition, or 126 K (24%; +37 K) with graphite, against 86 K. Temperatures outside 50 to 650 °C count as those ends, and without graphite 9 of the 15 precursors didn't decompose below 650 °C. Most of the processes that grew the metal burn the ligands of Ru, Rh or Ir, and none confirms the model's growth from a chloride, or of a silicide or an aluminide.", "Against the tabulated enthalpies of 26 whole reactions of 12 precursors (halides, carbonyls and RuO₄), for each molecule of precursor, the mean absolute error was 1.57 eV (47% of the mean size) in rev-vdW-DF2, 1.59 (47%) in r²SCAN+rVV10, 1.94 (57%) in optB88-vdW and 1.76 (52%) in RPBE. Every one was too far uphill in every method, so the methods' spread doesn't show this error. VASP repeated three of them in all but RPBE, and was a further 0.05 to 0.36 eV uphill (2% to 13% of the error). In rev-vdW-DF2, 93 differences between them of over 0.3 eV (5.1 on average) were 15% off, and 95% had the right sign. So rev-vdW-DF2 missed our pass mark (0.5 eV and 15%). For 3 that burn two precursors' ligands, the mean absolute error was 5.53 eV (8.9% of the mean size) in rev-vdW-DF2, 4.46 (7.1%) in r²SCAN+rVV10, 5.67 (9.1%) in optB88-vdW and 4.88 (7.8%) in RPBE. So rev-vdW-DF2 missed our pass mark (the same).", "Against 15 barriers of small molecules on Ru, Rh, Ir and NiAl, derived from measurements (three are those of functionals that match molecular beams, one of them RPBE), the mean absolute error was 0.41 eV (46% of the mean size) in rev-vdW-DF2, 0.50 (55%) in r²SCAN+rVV10, 0.35 (39%) in optB88-vdW and 0.16 (18%) in RPBE. On average rev-vdW-DF2 put the 7 from the gas 0.56 eV (77%) too low, the 5 splittings on the surface 0.29 eV (31%) too low and the 3 recombinations 0.28 eV (22%) too high. In rev-vdW-DF2, 29 differences between them of over 0.2 eV (0.87 on average) were 58% off, and 86% had the right sign. So rev-vdW-DF2 missed our pass mark (0.2 eV and 25%, with differences under 50% off and 85% right in sign). RPBE met it. Trends between faces are barely tested. No measured case had a halogen, a precursor or a large ligand, or was on Mo or a silicide.", "Against 9 binding energies of H, O and small molecules on Ru, Rh and Ir, derived from measurements, the mean absolute error was 0.33 eV (29% of the mean size) in rev-vdW-DF2, 0.49 (43%) in r²SCAN+rVV10, 0.33 (29%) in optB88-vdW and 0.29 (25%) in RPBE. In rev-vdW-DF2, all of them were too strong. RPBE's error is mostly that of NH₃ and two alkanes, which it binds too weakly or not at all. In rev-vdW-DF2, 7 differences between them of over 0.2 eV (0.61 on average) were 25% off, and 100% had the right sign. So rev-vdW-DF2 missed our pass mark (0.2 eV and 25%, with differences under 50% off and 85% right in sign). Trends between faces are barely tested. No measured case had a halogen, a precursor or a large ligand, or was on Mo or a compound."], "this_network": {"fragments": 71, "steps": {"with a saddle": 90, "with no saddle on their lowest proposed path": 2, "with an estimated top": 4}, "layers": 14}, "how_steps_are_given": "Each functional's list is the reaction energy and the barrier (electronic, in eV), and log10 of the rate constant per second at 200, 300 and 400 °C. All are for the bare face, and count from reactants that lie apart, so crowding changes them. A rate is the constant times each reactant's coverage, and a landing's is for one site at its dose's pressure. The bonds and the prefactor are rev-vdW-DF2's, and the prefactor goes with the electronic barrier at 300 °C. The lists of fastest steps rank only scissions, chosen transfers and desorption, and not additions or most other reverse steps, which may be faster.", "cycle": {"simulation": "rev-vdW-DF2's at 400 °C", "outcome": "unlimited growth, off the film's composition, with solid Al2O3 favoured; the co-reactant by itself, from the clean face, goes on depositing its own metal", "its last cycle's balance for each Ru atom, to two figures, without traces but with side reactions, which an endless supply of gas can make huge": "Ru(chd)(CO)3(g) + 110000 Al(C2H5)3(g) → 0.1 Ru4Al13(s) + 0.57 RuAl6(s) + 110000 Al(s) + 0.29 chd(g) + 0.71 C6H6(g) + 320000 C2H4(g) + 2100 C2H6(g) + 0.14 C2H2(g) + 3 CO(g) + 160000 H2(g)", "route": "One closed route along that cycle's net flows, for one unit of RuAl6. Others run beside it, so its net reaction needn't be the balance.", "net": {"reaction": "Ru(chd)(CO)3(g) + 6 Al(C2H5)3(g) → RuAl6(s) + C6H6(g) + 9 C2H4(g) + 9 C2H6(g) + 3 CO(g) + H2(g)", "electronic energy, and free energy at 200, 300 and 400 °C with each gas at 1 bar, in eV": {"rev-vdW-DF2": [1.56, -8.79, -10.76, -12.69], "r²SCAN+rVV10": [2.0, -8.34, -10.32, -12.25], "optB88-vdW": [2.21, -8.13, -10.11, -12.04], "RPBE": [-0.57, -10.91, -12.89, -14.82]}, "agreement": "The functionals agree on the sign at 300 °C, where they differ by up to 2.78 eV, or 25% of its mean size.", "by_other_methods": {"about": "Enthalpy at 298 K, partly from measurement. The gases and the solid's free atoms are in each method, in Gaussians, with rev-vdW-DF2's vibrations. The atoms condense by their elements' measured enthalpies of sublimation (CRC Handbook, 2000), and a compound forms from its elements in rev-vdW-DF2. It has no spin–orbit coupling, whose lowering of a heavy atom would put deposition further downhill. No rate or simulation uses it. Against the tabulated enthalpies of 12 reductions of gaseous halides and oxides by H₂, the mean absolute error was 0.46 eV (20% of the mean size) in ωB97M-V, 0.55 (23%) in ωB97M(2) and 0.35 (15%) in CCSD(T). So ωB97M-V missed our pass mark (0.5 eV and 15%). On the 26 reactions by which the slabs' methods were checked, the mean absolute error was 0.72 eV (21% of the mean size) in ωB97M-V, 0.85 (25%) in ωB97M(2) and 0.32 (9.4%) in CCSD(T). On the 3 that burn ligands, the mean absolute error was 1.68 eV (2.7% of the mean size) in ωB97M-V, 1.68 (2.7%) in ωB97M(2) and 0.32 (2.1%) in CCSD(T) (on the 1 that gave a value). No scored case had Rh or Ir.", "enthalpy_at_25_°C_eV": {"CCSD(T)": 0.15, "ωB97M-V": 0.72, "ωB97M(2)": 1.34}}}, "doses": [{"dose": "Ru(chd)(CO)3", "sum": "Ru(chd)(CO)3(g) → Ru(CO)2* + C6H6(g) + CO(g) + H2(g)", "steps": [{"step": "Ru(chd)(CO)3(g) → Ru(chd)(CO)3*", "rev-vdW-DF2": [-1.51, 0.0, 3.7, 3.7, 3.6], "r²SCAN+rVV10": [-1.51, 0.0, 3.7, 3.7, 3.6], "optB88-vdW": [-1.68, 0.0, 3.7, 3.7, 3.6], "RPBE": [0.05, 0.05, -3.4, -3.2, -3.1]}, {"step": "Ru(chd)(CO)3* → Ru(cyclo[CH2CHCHCHCHCH])(CO)3* + H*", "rev-vdW-DF2": [-0.2, 0.97, 5.1, 6.7, 7.8], "r²SCAN+rVV10": [0.09, 1.05, 4.3, 6.0, 7.2], "optB88-vdW": [-0.24, 0.98, 5.0, 6.6, 7.7], "RPBE": [-0.09, 0.93, 5.5, 7.0, 8.1], "bonds_at_the_saddle": "C–H 1.65 Å", "log10_prefactor": 15.2}, {"step": "Ru(cyclo[CH2CHCHCHCHCH])(CO)3* → Ru(CO)3* + cyclo[CH2CHCHCHCHCH]*", "rev-vdW-DF2": [-1.98, 0.07, 12.1, 12.3, 12.4], "r²SCAN+rVV10": [-1.94, 0.07, 12.1, 12.3, 12.4], "optB88-vdW": [-1.98, 0.06, 12.2, 12.3, 12.4], "RPBE": [-2.31, 0.02, 12.6, 12.7, 12.7], "bonds_at_the_saddle": "Ru–C 2.73 Å", "log10_prefactor": 12.9}, {"step": "cyclo[CH2CHCHCHCHCH]* → C6H6* + H*", "rev-vdW-DF2": [-0.07, 0.96, 4.8, 6.6, 7.8], "r²SCAN+rVV10": [-0.02, 0.88, 5.7, 7.2, 8.3], "optB88-vdW": [-0.11, 0.94, 5.0, 6.7, 7.8], "RPBE": [-0.12, 0.84, 6.1, 7.6, 8.6], "bonds_at_the_saddle": "C–H 1.70 Å", "log10_prefactor": 15.0}, {"step": "C6H6* → C6H6(g)", "rev-vdW-DF2": [1.11, 1.11, 5.1, 7.1, 8.5], "r²SCAN+rVV10": [1.0, 1.0, 6.4, 8.2, 9.4], "optB88-vdW": [1.15, 1.15, 4.8, 6.8, 8.3], "RPBE": [0.08, 0.08, 13.0, 13.1, 13.1], "log10_prefactor": 16.9}, {"step": "Ru(CO)3* → Ru(CO)2* + CO*", "rev-vdW-DF2": [0.96, 1.55, -3.7, -0.9, 1.1], "r²SCAN+rVV10": [1.18, 1.76, -6.0, -2.8, -0.6], "optB88-vdW": [0.87, 1.52, -3.4, -0.7, 1.2], "RPBE": [0.83, 1.77, -6.1, -2.9, -0.6], "bonds_at_the_saddle": "Ru–C 3.48 Å", "log10_prefactor": 12.7}, {"step": "CO* → CO(g)", "rev-vdW-DF2": [0.86, 0.86, 6.8, 8.2, 9.2], "r²SCAN+rVV10": [0.86, 0.86, 6.7, 8.2, 9.1], "optB88-vdW": [0.88, 0.88, 6.6, 8.0, 9.0], "RPBE": [0.59, 0.59, 9.6, 10.5, 11.1], "log10_prefactor": 15.7}, {"step": "2 H* → H2*", "rev-vdW-DF2": [0.34, 1.19, 0.7, 2.8, 4.3], "r²SCAN+rVV10": [0.15, 1.0, 2.8, 4.5, 5.8], "optB88-vdW": [0.44, 1.35, -1.0, 1.4, 3.2], "RPBE": [0.33, 1.31, -0.6, 1.8, 3.5], "bonds_at_the_saddle": "H–H 1.11 Å", "log10_prefactor": 13.3}, {"step": "H2* → H2(g)", "rev-vdW-DF2": [0.05, 0.05, 11.7, 11.7, 11.6], "r²SCAN+rVV10": [0.04, 0.04, 11.8, 11.7, 11.6], "optB88-vdW": [0.06, 0.06, 11.6, 11.6, 11.5], "RPBE": [-0.01, 0.0, 12.3, 12.1, 12.0], "log10_prefactor": 12.1}]}, {"dose": "Al(C2H5)3", "sum": "6 Al(C2H5)3(g) + Ru(CO)2* → RuAl6(s) + 9 C2H4(g) + 9 C2H6(g) + 2 CO(g)", "steps": [{"step": "Al(C2H5)3(g) → Al(C2H5)3*", "times": "6", "rev-vdW-DF2": [-1.69, 0.0, 4.9, 4.8, 4.8], "r²SCAN+rVV10": [-1.89, 0.0, 4.9, 4.8, 4.8], "optB88-vdW": [-1.69, 0.0, 4.9, 4.8, 4.8], "RPBE": [-0.3, 0.0, 1.1, 0.7, 0.5]}, {"step": "Al(C2H5)3* → Al(C2H5)2* + C2H5*", "times": "6", "rev-vdW-DF2": [0.29, 0.79, 5.4, 6.8, 7.8], "r²SCAN+rVV10": [0.48, 0.95, 3.7, 5.4, 6.6], "optB88-vdW": [0.25, 0.74, 5.9, 7.2, 8.2], "RPBE": [0.01, 0.7, 6.3, 7.6, 8.5], "bonds_at_the_saddle": "Al–C 3.75 Å", "log10_prefactor": 13.7}, {"step": "Al(C2H5)2* → Al(C2H5)* + C2H5*", "times": "6", "rev-vdW-DF2": [0.24, 0.5, 7.5, 8.4, 9.0], "r²SCAN+rVV10": [0.53, 0.82, 4.1, 5.6, 6.6], "optB88-vdW": [0.23, 0.45, 8.0, 8.8, 9.4], "RPBE": [0.19, 0.63, 6.2, 7.3, 8.1], "bonds_at_the_saddle": "Al–C 3.59 Å", "log10_prefactor": 12.8}, {"step": "Ru(CO)2* → Ru(CO)* + CO*", "rev-vdW-DF2": [1.45, 2.0, -8.7, -5.1, -2.5], "r²SCAN+rVV10": [1.65, 2.22, -11.1, -7.0, -4.2], "optB88-vdW": [1.36, 1.98, -8.6, -5.0, -2.4], "RPBE": [1.35, 2.21, -11.0, -7.0, -4.1], "bonds_at_the_saddle": "Ru–C 3.40 Å", "log10_prefactor": 12.5}, {"step": "Al(C2H5)* → Al* + C2H5*", "times": "6", "rev-vdW-DF2": [-0.23, 0.14, 10.9, 11.1, 11.3], "r²SCAN+rVV10": [-0.06, 0.36, 8.5, 9.2, 9.6], "optB88-vdW": [-0.3, 0.06, 11.7, 11.8, 11.9], "RPBE": [-0.33, 0.2, 10.3, 10.6, 10.9], "bonds_at_the_saddle": "Al–C 3.08 Å", "log10_prefactor": 12.3}, {"step": "C2H5* → C2H4* + H*", "times": "9", "rev-vdW-DF2": [0.47, 1.22, 1.1, 3.2, 4.7], "r²SCAN+rVV10": [0.74, 1.33, 0.0, 2.3, 3.9], "optB88-vdW": [0.39, 1.21, 1.3, 3.4, 4.9], "RPBE": [0.5, 1.26, 0.7, 2.9, 4.4], "bonds_at_the_saddle": "C–H 2.02 Å", "log10_prefactor": 14.0}, {"step": "C2H5* + H* → C2H6*", "times": "9", "rev-vdW-DF2": [-0.05, 1.35, -1.5, 1.0, 2.8], "r²SCAN+rVV10": [-0.27, 1.17, 0.5, 2.7, 4.2], "optB88-vdW": [0.04, 1.53, -3.3, -0.5, 1.5], "RPBE": [-0.2, 1.51, -3.1, -0.3, 1.6], "bonds_at_the_saddle": "C–H 1.53 Å", "log10_prefactor": 12.9}, {"step": "C2H4* → C2H4(g)", "times": "9", "rev-vdW-DF2": [0.94, 0.94, 6.8, 8.5, 9.7], "r²SCAN+rVV10": [0.81, 0.81, 8.2, 9.6, 10.6], "optB88-vdW": [1.02, 1.02, 6.0, 7.8, 9.1], "RPBE": [0.5, 0.5, 11.5, 12.4, 12.9], "log10_prefactor": 16.8}, {"step": "C2H6* → C2H6(g)", "times": "9", "rev-vdW-DF2": [0.2, 0.2, 11.9, 12.1, 12.2], "r²SCAN+rVV10": [0.21, 0.21, 11.8, 12.0, 12.1], "optB88-vdW": [0.25, 0.25, 11.4, 11.7, 11.8], "RPBE": [-0.08, 0.0, 13.0, 13.1, 13.1], "log10_prefactor": 13.9}, {"step": "Ru(CO)* → Ru* + CO*", "rev-vdW-DF2": [1.42, 1.91, -8.1, -4.6, -2.2], "r²SCAN+rVV10": [1.49, 1.99, -9.0, -5.4, -2.8], "optB88-vdW": [1.35, 1.91, -8.1, -4.6, -2.2], "RPBE": [1.37, 2.17, -10.9, -7.0, -4.2], "bonds_at_the_saddle": "Ru–C 3.42 Å", "log10_prefactor": 12.2}, {"step": "CO* → CO(g)", "times": "2", "values": "as above"}, {"step": "Ru* → Ru(s)", "reaction_energy_eV": {"rev-vdW-DF2": -1.54, "r²SCAN+rVV10": -1.83, "optB88-vdW": -1.37, "RPBE": -1.11}}, {"step": "4/13 Ru(s) + Al* → 1/13 Ru4Al13(s)", "times": "13/4", "reaction_energy_eV": {"rev-vdW-DF2": -1.43, "r²SCAN+rVV10": -1.78, "optB88-vdW": -1.38, "RPBE": -1.39}}, {"step": "1/11 Ru4Al13(s) + Al* → 4/11 RuAl6(s)", "times": "11/4", "reaction_energy_eV": {"rev-vdW-DF2": -0.8, "r²SCAN+rVV10": -1.06, "optB88-vdW": -0.71, "RPBE": -0.76}}]}]}, "competing_reactions": {"fastest_steps_of_each_reactant_and_ligand": {"Ru(chd)(CO)3*": [{"step": "Ru(chd)(CO)3* → Ru(chd)(CO)2* + CO*", "note": "Its top is the highest of several saddles.", "rev-vdW-DF2": [-1.05, 0.59, 5.8, 6.8, 7.6], "r²SCAN+rVV10": [-1.01, 0.61, 5.6, 6.6, 7.4], "optB88-vdW": [-0.98, 0.63, 5.4, 6.5, 7.3], "RPBE": [-1.18, 0.87, 2.8, 4.4, 5.5], "bonds_at_the_saddle": "Ru–C 2.83 Å", "log10_prefactor": 12.0}, {"step": "Ru(chd)(CO)3* → Ru(cyclo[CH2CHCHCHCHCH])(CO)3* + H*", "values": "as above"}, {"step": "Ru(chd)(CO)3* → Ru(chd)(CO)3(g)", "rev-vdW-DF2": [1.51, 1.51, 3.4, 6.2, 8.1], "r²SCAN+rVV10": [1.51, 1.51, 3.4, 6.2, 8.1], "optB88-vdW": [1.68, 1.68, 1.6, 4.7, 6.8], "RPBE": [-0.05, 0.0, 13.0, 13.1, 13.1], "log10_prefactor": 19.5}], "Al(C2H5)3*": [{"step": "Al(C2H5)3* → Al(C2H5)2* + C2H5*", "values": "as above"}, {"step": "Al(C2H5)3* → Al(C2H5)3(g)", "rev-vdW-DF2": [1.69, 1.69, 2.0, 5.0, 7.1], "r²SCAN+rVV10": [1.89, 1.89, -0.1, 3.2, 5.6], "optB88-vdW": [1.69, 1.69, 2.0, 5.0, 7.1], "RPBE": [0.3, 0.3, 13.0, 13.1, 13.1], "log10_prefactor": 19.9}], "chd*": [{"step": "chd* → cyclo[CH2CHCHCHCHCH]* + H*", "rev-vdW-DF2": [0.14, 1.09, 3.0, 4.9, 6.2], "r²SCAN+rVV10": [0.38, 1.2, 1.8, 3.9, 5.4], "optB88-vdW": [0.06, 1.07, 3.3, 5.1, 6.4], "RPBE": [0.17, 1.1, 2.9, 4.8, 6.1], "bonds_at_the_saddle": "C–H 1.85 Å", "log10_prefactor": 14.5}, {"step": "chd* → chd(g)", "rev-vdW-DF2": [1.75, 1.75, -0.1, 3.1, 5.3], "r²SCAN+rVV10": [1.69, 1.69, 0.6, 3.7, 5.8], "optB88-vdW": [1.82, 1.82, -0.8, 2.5, 4.8], "RPBE": [0.72, 0.72, 10.9, 12.2, 13.0], "log10_prefactor": 18.5}], "CO*": [{"step": "CO* → CO(g)", "values": "as above"}, {"step": "CO* → C* + O*", "rev-vdW-DF2": [-0.47, 0.68, 4.5, 5.7, 6.5], "r²SCAN+rVV10": [-0.29, 0.87, 2.5, 4.0, 5.1], "optB88-vdW": [-0.59, 0.61, 5.3, 6.3, 7.0], "RPBE": [-0.27, 1.0, 1.1, 2.9, 4.1], "bonds_at_the_saddle": "C–O 2.13 Å", "log10_prefactor": 11.7}], "C2H5*": [{"step": "C2H5* → C2H4* + H*", "values": "as above"}, {"step": "C2H5* → CH3CH* + H*", "rev-vdW-DF2": [0.83, 1.86, -5.5, -2.3, 0.0], "r²SCAN+rVV10": [1.1, 1.93, -6.2, -2.9, -0.5], "optB88-vdW": [0.76, 1.96, -6.5, -3.2, -0.8], "RPBE": [0.85, 2.0, -6.9, -3.4, -1.0], "bonds_at_the_saddle": "C–H 1.53 Å", "log10_prefactor": 14.1}, {"step": "C2H5* → CH2* + CH3*", "rev-vdW-DF2": [0.43, 2.32, -10.3, -6.1, -3.2], "r²SCAN+rVV10": [0.6, 2.43, -11.5, -7.1, -4.0], "optB88-vdW": [0.34, 2.29, -10.0, -5.8, -2.9], "RPBE": [0.4, 2.38, -11.0, -6.7, -3.6], "bonds_at_the_saddle": "C–C 2.31 Å", "log10_prefactor": 14.3}]}, "the_precursor_alone": {"about": "One dose and purge of the precursor on the clean face at 400 °C, in rev-vdW-DF2's simulation.", "gases_given_off_less_taken_up_per_nm2": {"Ru(chd)(CO)3(g)": -3.6, "CO(g)": 3.3, "C6H6(g)": 3.0, "H2(g)": 2.4, "chd(g)": 0.58, "CH3(g)": 0.29, "CH4(g)": 0.043}, "left_on_each_nm2": {"O*": 0.37, "Ru(CO)*": 0.069}, "one_of_its_routes": "Ru(chd)(CO)3(g) → Ru(CO)2* + C6H6(g) + CO(g) + H2(g)", "steps": [{"step": "Ru(chd)(CO)3(g) → Ru(chd)(CO)3*", "values": "as above"}, {"step": "Ru(chd)(CO)3* → Ru(cyclo[CH2CHCHCHCHCH])(CO)3* + H*", "values": "as above"}, {"step": "Ru(cyclo[CH2CHCHCHCHCH])(CO)3* → Ru(CO)3* + cyclo[CH2CHCHCHCHCH]*", "values": "as above"}, {"step": "cyclo[CH2CHCHCHCHCH]* → C6H6* + H*", "values": "as above"}, {"step": "C6H6* → C6H6(g)", "values": "as above"}, {"step": "Ru(CO)3* → Ru(CO)2* + CO*", "values": "as above"}, {"step": "CO* → CO(g)", "values": "as above"}, {"step": "2 H* → H2*", "values": "as above"}, {"step": "H2* → H2(g)", "values": "as above"}]}, "by_thermodynamics": {"about": "Each reactant's most favourable overall reaction by itself or with the film, whatever its rate, among the calculated solids and this network's gases, by rev-vdW-DF2's free energy at 300 °C.", "Ru(chd)(CO)3": {"reaction": "2 RuAl(s) + Ru(chd)(CO)3(g) → Al2O3(s) + 3 Ru(s) + 7 C(s) + 2 CH4(g)", "electronic energy, and free energy at 200, 300 and 400 °C with each gas at 1 bar, in eV": {"rev-vdW-DF2": [-11.37, -11.2, -11.16, -11.09], "r²SCAN+rVV10": [-12.07, -11.9, -11.85, -11.79], "optB88-vdW": [-11.87, -11.71, -11.66, -11.59], "RPBE": [-8.23, -8.06, -8.02, -7.95]}, "agreement": "The functionals agree on the sign at 300 °C, where they differ by up to 3.83 eV, or 36% of its mean size."}, "Al(C2H5)3": {"reaction": "2 RuAl(s) + Al(C2H5)3(g) → Ru2Al3(s) + 9/4 C(s) + 15/4 CH4(g)", "electronic energy, and free energy at 200, 300 and 400 °C with each gas at 1 bar, in eV": {"rev-vdW-DF2": [-3.03, -4.48, -4.75, -5.01], "r²SCAN+rVV10": [-3.25, -4.7, -4.97, -5.23], "optB88-vdW": [-2.88, -4.33, -4.6, -4.86], "RPBE": [-2.92, -4.37, -4.64, -4.9]}, "agreement": "The functionals agree on the sign at 300 °C, where they differ by up to 0.37 eV, or 8% of its mean size."}}, "decomposition_in_the_gas": {"method": "Single points in Gaussian bases in our DFT code, on PBE0-D3(BJ) structures, for the single steps that a search with the learned potential OrbMol-v2 found likeliest. Saddles have transition-state theory's rates, and bonds that break without one a ceiling, from rejoining at every collision. The rates are for 10 Pa of the vapour in 100 Pa of N2, and are forward ones alone, so less is lost where the products rejoin. Surfaces, chains and routes of several steps aren't counted, and can be far faster. Against 5 measured rates of silanes' and aluminium alkyls' eliminations at high pressure, the rates were off by a mean factor of 18.1 in ωB97M-V, 19.8 in PBE0-D3(BJ) and 86.0 in r²SCAN-D4. As free-energy barriers, in ωB97M-V, 8 differences between them of over 0.2 eV (0.68 on average) were 29% off, and 100% had the right sign. So ωB97M-V missed our pass mark (tenfold, with differences under 50% off and 85% right in sign). No transition metal's rate was checked, nor the slowing at low pressure. These rates aren't in the simulation.", "Ru(chd)(CO)3": {"fastest_at_400_°C": "Ru(chd)(CO)3 → Ru(chd)(CO)2 + CO", "doubts": ["A cyclic diene can pass its hydrogens to the metal and on to another ligand, or lose them as H2, in several steps, which the total lacks."], "log10 of a ceiling on the calculated channels' forward rate per second at 200, 300 and 400 °C": {"ωB97M-V": [0.9, 4.0, 5.7], "PBE0-D3(BJ)": [-1.1, 2.3, 4.6], "r²SCAN-D4": [-1.6, 1.9, 4.3], "ωB97M(2)": [-0.6, 2.7, 4.9], "CCSD(T)": [0.6, 3.7, 5.6]}}, "Al(C2H5)3": {"fastest_at_400_°C": "Al(C2H5)3 → AlH(C2H5)2 + C2H4", "log10 of the calculated channels' forward rate per second at 200, 300 and 400 °C": {"ωB97M-V": [-1.5, 1.0, 2.8], "PBE0-D3(BJ)": [-0.8, 1.6, 3.3], "r²SCAN-D4": [0.5, 2.6, 4.2], "ωB97M(2)": [-2.0, 0.6, 2.4], "CCSD(T)": [-1.8, 0.8, 2.6]}}}}, "simulated_growth": {"about": "Simulated every 25 °C. Growth is the metal's atoms a nm² in the last cycle, and counts from 0.15. It's unlimited, as in chemical vapour deposition, if it's over 30 or if a dose of the precursor by itself still deposits over a quarter as much after 200 to 1,900 s of it, on the shared steps, which lack any traps or routes that this cycle's add. That deposit may then still be changing, by tenfold or more. What one reactant deposits otherwise is named at about that share, and etching is a net loss of the metal. Such rates assume an endless supply of gas. Self-limited growth needn't be saturated, since the cycle may clear the residues that stop a reactant by itself. A window is where growth is self-limited, the metal's share of the deposit is within 9 at.% of the film's, the precursor doesn't go on depositing with its residues, and no foreign solid is named. One is named only if it's favoured at the end of every dose (in unlimited growth, of the precursor's), among the elements and the incomplete set of compounds, nearly all binary, that were calculated. The face also has to hold over one atom a nm² of each of its foreign elements, even if only in whole ligands, so a solid may be favoured within a window too. Of several, the one that gains most for each of its atoms is named, though another may be more stable. Where the cycles swing, and no solid passes that test in all of them, one that passes it in over half of them is named. All four functionals put every checked deposition from a halide, a carbonyl or RuO4 too far uphill, by about half of its enthalpy's mean size, so a lack of growth, or etching, may be false even where they agree.", "doubt": "Any metal from the precursor by itself grows at this compound face's rates, though it would soon cover the face, so such growth may be false. The precursor's carbon has no sink in the model's main runs, so any that stays shuts the face, and limits the growth by assumption. A lack of deposition by the precursor alone, or a window's upper end, is therefore no sign that it's stable. In the other limit, if its carbon can also become graphite with no barrier, which may be too easy, the precursor alone first goes on depositing at 425 °C in rev-vdW-DF2. Only bare C atoms and chains become graphite, so any other fragments can jam the face, and delay that by over 100 K.", "rev-vdW-DF2": {"°C": [100, 150, 200, 250, 300, 350, 400], "Ru in a cycle": [0, 0, 0, 0, 0, 0.0087, 0.17], "Al in a cycle": [0.015, 19000], "Ru from the precursor alone, with no sink for its carbon": [0, 0, 0, 0, 0, 0, 0.054], "Ru from the precursor alone, if its residues can form solids, and its carbon graphite, with no barrier": [0, 0, 0, 0, 0, 0, 0.054], "atoms from Al(C2H5)3 alone, in one dose after a long exposure of the clean face": [0.11, 6.7, 140, 2000, 17000, 110000, 520000], "still_changing_in_the_last_cycle": "150 to 175, 225 and 350 °C", "C left in broken ligands by its first dose": [0]}, "r²SCAN+rVV10": {"°C": [100, 150, 200, 250, 300, 350, 400], "Ru in a cycle": [0, 0, 0, 0, 0, 0, 0.0051], "Al in a cycle": [0, 0, 0.019], "Ru from the precursor alone, with no sink for its carbon": [0, 0, 0, 0, 0, 0, 0], "Ru from the precursor alone, if its residues can form solids, and its carbon graphite, with no barrier": [0, 0, 0, 0, 0, 0, 0], "atoms from Al(C2H5)3 alone, in one dose after a long exposure of the clean face": [0, 0.42, 12, 190, 2000, 15000, 86000], "still_changing_in_the_last_cycle": "300 °C", "C left in broken ligands by its first dose": [0, 0]}, "optB88-vdW": {"°C": [100, 150, 200, 250, 300, 350, 400], "Ru in a cycle": [0, 0, 0, 0, 0, 0.011], "Al in a cycle": [0.015, 20000], "Ru from the precursor alone, with no sink for its carbon": [0, 0, 0, 0, 0, 0, 0.065], "Ru from the precursor alone, if its residues can form solids, and its carbon graphite, with no barrier": [0, 0, 0, 0, 0, 0, 0.065], "atoms from Al(C2H5)3 alone, in one dose after a long exposure of the clean face": [0.043, 68, 1000, 9800, 66000, 350000], "still_changing_in_the_last_cycle": "150 to 200 and 350 °C", "where_the_layer_swings_from_cycle_to_cycle_so_that_the_last_ones'_mean_is_given": "125 °C", "C left in broken ligands by its first dose": [0]}, "RPBE": {"outcomes": {"50 to 650 °C": "no growth of RuAl"}, "°C": [100, 150, 200, 250, 300, 350, 400], "Ru in a cycle": [0, 0, 0, 0, 0, 0, 0], "Al in a cycle": [0, 0, 0, 0, 0, 0, 0.0092], "Ru from the precursor alone, with no sink for its carbon": [0, 0, 0, 0, 0, 0, 0], "Ru from the precursor alone, if its residues can form solids, and its carbon graphite, with no barrier": [0, 0, 0, 0, 0, 0, 0], "still_changing_in_the_last_cycle": "625 to 650 °C", "C left in broken ligands by its first dose": [0, 0, 0, 0, 0, 0, 0], "at_400_°C_where_the_cycles_give_no_growth": {"left_on_each_nm2": {}, "most_limiting_step": "None was confirmed. Making Al(C2H5)3* → Al(C2H5)2* + C2H5* ten times faster both ways raises the growth a few cycles later from 7.8e-08 to 2.8e-07, the most of 25 tried that pile up no residue, but that gain fades. Over the last 20 of 200 more cycles the mean growth is 2.1e-08 with that haste, and 5.1e-08 without. No other step was followed so long."}}}, "one_simulated_cycle": {"about": "Cycle 69 of rev-vdW-DF2's simulation at 400 °C, on each nm². Only the largest amounts are given.", "doses": [{"dose": "Ru(chd)(CO)3", "gases_given_off_less_taken_up": {"CO(g)": 0.28, "Ru(chd)(CO)3(g)": -0.17, "C6H6(g)": 0.12, "H2(g)": 0.12, "chd(g)": 0.051}, "left_after_its_purge": {"Al*": 8.5, "Ru(CO)2*": 2.8, "Ru(CO)*": 1.3}, "change_in_solids": {"Al(s)": -0.22, "RuAl6(s)": 0.036}}, {"dose": "Al(C2H5)3", "gases_given_off_less_taken_up": {"C2H4(g)": 56000, "H2(g)": 28000, "Al(C2H5)3(g)": -19000, "C2H6(g)": 370, "CO(g)": 0.23, "C2H2(g)": 0.024, "H2O(g)": 0.0056}, "left_after_its_purge": {"Al*": 8.6, "Ru(CO)2*": 2.6, "Ru(CO)*": 1.3}, "change_in_solids": {"Al(s)": 19000, "RuAl6(s)": 0.062}}]}, "simulated_window_up_to_400_°C": {"rev-vdW-DF2": "none", "r²SCAN+rVV10": "none", "optB88-vdW": "none", "RPBE": "none", "agreement": "No functional has one.", "rev-vdW-DF2, if every adsorbate crowds every other": "none"}}